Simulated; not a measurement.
{"defect": "a vacancy of In", "place": "6.6 Å into the In₀.₅Al₀.₅As from interface 1, the (001) interface of In₀.₅Ga₀.₅As under In₀.₅Al₀.₅As", "stack": "In₀.₅Al₀.₅As on In₀.₅Ga₀.₅As(001)", "series": ["the In vacancy in a stack of In₀.₅Al₀.₅As on In₀.₅Ga₀.₅As(001), by its depth at interface 1, the (001) interface of In₀.₅Ga₀.₅As under In₀.₅Al₀.₅As"], "model": "The clean cell has 192 atoms and is 11.8 × 11.8 Å in the plane. It repeats 19 Å of In₀.₅Ga₀.₅As and 16 Å of In₀.₅Al₀.₅As, with no vacuum. The cell is a coherent (001) superlattice of 19 Å of In₀.₅Ga₀.₅As and 16 Å of In₀.₅Al₀.₅As, with InP's r²SCAN lattice constant in the plane (a = 5.907 Å). The In₀.₅Ga₀.₅As is stretched by 0.3%. The In₀.₅Al₀.₅As is stretched by 0.3%. An alloy is ordered, so that each site's four neighbours have their sublattice's mean composition, and its band edges differ somewhat from a random one's. It was built from the ideal lattices, and r²SCAN relaxed its atoms and its period.", "method": "Plane-wave PAW DFT in our DFT code, with waves that fade out about a cutoff of 510 eV and end at 561, the one k-point (¼, ¼, ¼) and 0.01 eV of Gaussian smearing. The meta-GGA r²SCAN and the screened hybrid HSE06 each relaxed all the atoms, at a fixed lattice. The learned potential PET-MAD, which knows no charge, relaxed 68 starts near this site and proposed 32 forms. Rough neutral single points, and then the relaxed states' orbitals, suggested which charges could be stable with the Fermi level between about -0.2 and 1.2 eV on HSE06's scale below. No charge past ±4 was tried, nor past ±2 in a cell that differs from the clean one only by an O atom or an added H. r²SCAN relaxed the likeliest forms, and some that were built by rule, with the charge +3, +2, +1, 0, −1, −2 or −3. In each charge that it held, it also relaxed any new form among the lowest two that another learned potential found from those forms and 32 or more distortions. That search had two rounds, whose starts and forms are counted together, repeats included. The second had more and other distortions, and handed up to twice as many forms to r²SCAN. HSE06 relaxed the lowest of them and further starts, with the charge +1, 0, −1, −2 or −3. Each charge's lowest state was then solved again, in every functional, with a free spin and a search for lower electronic states. A charge counts only if it stays at the defect. Its periodic images are removed by this study's own solution of Komsa and Pasquarello's model, with a Gaussian charge and a fitted dipole between layers of calculated permittivity, lined up at the far atoms. As a check, HSE06 relaxed each state again in a cell of twice the area, without that search. A layer's band edges are calculated apart, in the same functional on a k-mesh, and lined up by the potential at its inner atoms. They are the bulk material's, and lack a thin layer's confinement, though a monolayer's are those of the lone sheet. A crystal's have r²SCAN's shift from spin–orbit coupling, which nothing else has, and a glass's lie in the tails of its bands. No energy has vibrations or temperature.", "known_errors": "Against 10 measured levels of dangling bonds at Si and SiC under SiO₂, HSE06 was 0.58 eV off on average (28% of the gap). That failed our check, as it did no better between like cases than predicting no change. On Si its +1/0 levels were on average 0.31 eV too low (28%), and its 0/−1 levels 0.13 eV too high (12%). On SiC those of a C adatom over a second-layer C, which may not be the measured centre, were 2.01 eV too high (62%). Against 46 measured levels of main-group defects in bulk crystals, placed in the middle of such stacks' channels, HSE06 gave a value for 43, and was 0.13 eV off on average (7% of the gap). That missed our marks, but beat predicting no change between like cases. Against 24 measured levels of transition metals placed likewise, HSE06 was 0.18 eV off on average (13% of the gap). That passed our check. Against 7 measured valence offsets of heterojunctions, HSE06 was 0.12 eV off on average (23% of their size). That missed our marks, but beat predicting no change between like cases. HSE06's isotropic hyperfine couplings were a median of 22% from 9 measured ones. That missed our marks, but beat predicting no change between like cases. This stack's HSE06 barrier for holes from In₀.₅Ga₀.₅As into In₀.₅Al₀.₅As, as a mean over its interfaces, is 0.00 eV (1%) over the median of 2 laboratories' measurements. A 4×4 k-mesh moved r²SCAN's formation energies of seven defects by up to 0.03 eV (about 1%) in a stack on Si that is 12 Å wide, and a Si vacancy's by 0.18 eV (about 5%) in one of 11 Å. The search for forms had one round unless the method says two, and it can miss a lower one, above all in a glass. After one round, a harder search put some charge over 0.1 eV lower in r²SCAN in 18 of 70 random defects, by 0.55 eV on average (19% of those formation energies) and up to 1.3. After two, a third round did so in 8 of 50 others, by 0.47 eV on average (23% of those formation energies) and up to 1.0. A state with fewer than two unpaired electrons had our DFT code's light search for lower electronic states, and its standard one lowered none of 180 such states. In 139 defects, VASP's r²SCAN levels on the same structures differed by 0.02 eV on average (0.8% of the first layer's HSE06 gap).", "notes": ["In HSE06's charge +1 a neighbouring As has moved into the vacant site and left its own, which makes another defect. So a level between such a charge and another joins two different defects.", "HSE06's charge 0 has opposed spins, and is a broken-symmetry state.", "At a level outside the gap of In₀.₅Ga₀.₅As, one of the two charges would in time give its carrier to those bands. It stays at the defect here, since this thin cell's gap is wider or its own atoms hold it."], "conventions": "Edges, levels and orbitals count from each functional's own valence edge of In₀.₅Ga₀.₅As, where that layer comes nearest to the defect. A formation energy has the Fermi level there, and exchanges atoms with tetragonal In. A solid element has its r²SCAN structure, a dense k-mesh, and no spin unless it's Cr, Mn, Fe, Co or Ni. A hybrid's energy for a metal is a doubtful zero, as the program often warned there of an unstable state, and its search lowered Co and Ni by 0.1 to 0.3 eV an atom. Atoms keep their numbers in the clean stack. The near atoms' places count from the defect's centre, with z across the layers. Each is at its periodic image nearest that, so a bond may cross the cell's edge. An IAO charge is an atom's charge in our DFT code's intrinsic atomic orbitals. A distortion includes any shift of whole layers against each other, which so small a cell can exaggerate.", "the_site_in_the_clean_stack_in_HSE06": {"atoms": [{"atom": "In138", "bonds_angstrom": ["As 2.623", "As 2.623", "As 2.625", "As 2.625"], "bond_angles_degrees": [104.8, 104.8, 111.5, 111.5, 111.5, 112.8], "iao_charge": 0.25}], "distances_between_its_neighbours_angstrom": [4.16, 4.16, 4.34, 4.34, 4.34, 4.37]}, "band_edges_eV": {"HSE06": {"In₀.₅Ga₀.₅As": {"valence": 0.0, "conduction": 0.51}, "In₀.₅Al₀.₅As": {"valence": -0.22, "conduction": 1.11}}, "HISS": {"In₀.₅Ga₀.₅As": {"valence": 0.0, "conduction": 0.83}, "In₀.₅Al₀.₅As": {"valence": -0.24, "conduction": 1.47}}, "TASK": {"In₀.₅Ga₀.₅As": {"valence": 0.0, "conduction": 0.82}, "In₀.₅Al₀.₅As": {"valence": -0.26, "conduction": 1.62}}, "r²SCAN": {"In₀.₅Ga₀.₅As": {"valence": 0.0, "conduction": 0.19}, "In₀.₅Al₀.₅As": {"valence": -0.22, "conduction": 0.85}}, "G₀W₀ from HSE06, in the bulk crystal, on HSE06's scale, with no like correction to the defect's levels": {"known_error": "G₀W₀'s edges aren't shown to be better than the hybrids'. It has no vertex terms or vibrations, its gap of Si is 1.41 eV, or 26% over the 1.12 measured at room temperature, and a start from r²SCAN made seven crystals' gaps 6 to 15% narrower.", "In₀.₅Ga₀.₅As": {"valence": -0.54, "conduction": 0.13}, "In₀.₅Al₀.₅As": {"valence": -0.81, "conduction": 0.78}}}, "lowest held charges as the Fermi level rises through the gap of In₀.₅Ga₀.₅As": {"HSE06": ["+1", "−1", "−2"], "HISS": ["+1", "−1", "−2"], "TASK": ["+1", "−1", "−2", "−3"], "r²SCAN": ["+1", "−1"]}, "charge_transition_levels": [{"charges": "+1/0", "eV": {"HSE06": 0.78, "HISS": 0.74, "TASK": 0.18, "r²SCAN": 0.33}, "against In₀.₅Ga₀.₅As": {"over the conduction edge": ["HSE06", "r²SCAN"], "in the gap": ["HISS", "TASK"]}, "in_HSE06": {"both_charges_can_be_the_lowest": false, "mass_weighted_distortion_angstrom_root_u": 22.6, "note": "The two charges differ in their bonds, so the distortion and any relaxation energy include that rebonding, which may have a barrier.", "from the edges of In₀.₅Ga₀.₅As, eV": {"over_valence": 0.78, "under_conduction": -0.26}, "from the edges of In₀.₅Al₀.₅As, eV": {"over_valence": 1.0, "under_conduction": 0.33}, "at the fixed atoms of charge +1": {"vertical_level_eV": 1.16, "relaxation_energy_eV": 0.38}, "eV in a cell of twice the area": 0.67}}, {"charges": "+1/−1", "eV": {"HSE06": 0.37, "HISS": 0.47, "TASK": 0.03, "r²SCAN": 0.07}, "against In₀.₅Ga₀.₅As": {"in the gap": ["HSE06", "HISS", "TASK", "r²SCAN"]}, "in_HSE06": {"both_charges_can_be_the_lowest": true, "mass_weighted_distortion_angstrom_root_u": 22.4, "note": "The two charges differ in their bonds, so the distortion and any relaxation energy include that rebonding, which may have a barrier.", "from the edges of In₀.₅Ga₀.₅As, eV": {"over_valence": 0.37, "under_conduction": 0.14}, "from the edges of In₀.₅Al₀.₅As, eV": {"over_valence": 0.59, "under_conduction": 0.74}, "eV in a cell of twice the area": 0.33}}, {"charges": "0/−1", "eV": {"HSE06": -0.03, "HISS": 0.19, "TASK": -0.12, "r²SCAN": -0.2}, "against In₀.₅Ga₀.₅As": {"under the valence edge": ["HSE06", "TASK", "r²SCAN"], "in the gap": ["HISS"]}, "in_HSE06": {"both_charges_can_be_the_lowest": false, "mass_weighted_distortion_angstrom_root_u": 5.5, "from the edges of In₀.₅Ga₀.₅As, eV": {"over_valence": -0.03, "under_conduction": 0.55}, "from the edges of In₀.₅Al₀.₅As, eV": {"over_valence": 0.19, "under_conduction": 1.15}, "at the fixed atoms of charge 0": {"vertical_level_eV": 0.26, "relaxation_energy_eV": 0.29}, "at the fixed atoms of charge −1": {"vertical_level_eV": -0.23, "relaxation_energy_eV": 0.19}, "eV in a cell of twice the area": -0.02}}, {"charges": "−1/−2", "eV": {"HSE06": 0.39, "HISS": 0.59, "TASK": 0.34, "r²SCAN": 0.23}, "against In₀.₅Ga₀.₅As": {"in the gap": ["HSE06", "HISS", "TASK"], "over the conduction edge": ["r²SCAN"]}, "in_HSE06": {"both_charges_can_be_the_lowest": true, "mass_weighted_distortion_angstrom_root_u": 4.0, "from the edges of In₀.₅Ga₀.₅As, eV": {"over_valence": 0.39, "under_conduction": 0.12}, "from the edges of In₀.₅Al₀.₅As, eV": {"over_valence": 0.62, "under_conduction": 0.72}, "at the fixed atoms of charge −1": {"vertical_level_eV": 0.6, "relaxation_energy_eV": 0.21}, "at the fixed atoms of charge −2": {"vertical_level_eV": 0.19, "relaxation_energy_eV": 0.2}, "eV in a cell of twice the area": 0.38}}, {"charges": "−2/−3", "eV": {"HSE06": 0.65, "HISS": 0.88, "TASK": 0.64, "r²SCAN": 0.47}, "against In₀.₅Ga₀.₅As": {"over the conduction edge": ["HSE06", "HISS", "r²SCAN"], "in the gap": ["TASK"]}, "in_HSE06": {"both_charges_can_be_the_lowest": true, "mass_weighted_distortion_angstrom_root_u": 4.1, "from the edges of In₀.₅Ga₀.₅As, eV": {"over_valence": 0.65, "under_conduction": -0.14}, "from the edges of In₀.₅Al₀.₅As, eV": {"over_valence": 0.88, "under_conduction": 0.46}, "at the fixed atoms of charge −2": {"vertical_level_eV": 0.94, "relaxation_energy_eV": 0.28}, "at the fixed atoms of charge −3": {"vertical_level_eV": 0.44, "relaxation_energy_eV": 0.22}, "eV in a cell of twice the area": 0.62}}], "U = E(q+1) + E(q−1) − 2E(q), in eV, by q": {"0": {"HSE06": -0.81, "HISS": -0.56, "TASK": -0.3, "r²SCAN": -0.53}, "−1": {"HSE06": 0.43, "HISS": 0.41, "TASK": 0.46, "r²SCAN": 0.43}, "−2": {"HSE06": 0.26, "HISS": 0.29, "TASK": 0.3, "r²SCAN": 0.24}}, "charge_states": [{"charge": "+1", "formation_energy_eV": {"HSE06": 3.36, "HISS": 3.84, "r²SCAN": 3.66}, "in_HSE06": {"net_spin_moment_mu_B": 0, "atoms": [{"atom": "As151", "bonds_angstrom": {"As146": 2.474, "Al143": 2.506, "Al160": 2.533, "In153": 2.673}, "bond_angles_degrees": [103.5, 105.2, 105.9, 109.7, 114.5, 117.1], "iao_charge": -0.17, "iao_charge_in_the_clean_stack": -0.29}, {"atom": "As146", "bonds_angstrom": {"As151": 2.474, "As136": 2.498, "As129": 2.519}, "bond_angles_degrees": [103.4, 105.3, 106.1], "iao_charge": 0.13, "iao_charge_in_the_clean_stack": -0.3}, {"atom": "As129", "bonds_angstrom": {"As146": 2.519, "Al126": 2.542, "Al141": 2.554, "In121": 2.656}, "bond_angles_degrees": [107.0, 108.2, 109.2, 109.4, 110.9, 112.0], "iao_charge": -0.17, "iao_charge_in_the_clean_stack": -0.29}, {"atom": "As136", "bonds_angstrom": {"As146": 2.498, "Al128": 2.52, "Al144": 2.548, "In122": 2.668}, "bond_angles_degrees": [103.5, 106.3, 107.4, 109.4, 112.6, 116.6], "iao_charge": -0.17, "iao_charge_in_the_clean_stack": -0.29}, {"atom": "Al142", "bonds_angstrom": {"As150": 2.481, "As130": 2.482, "As134": 2.563, "In154": 3.013}, "bond_angles_degrees": [98.3, 101.0, 101.2, 106.1, 108.4, 139.6], "iao_charge": 0.22, "iao_charge_in_the_clean_stack": 0.34}, {"atom": "In154", "bonds_angstrom": {"As162": 2.703, "As152": 2.719, "As168": 2.853, "Al142": 3.013}, "bond_angles_degrees": [86.7, 94.0, 100.9, 102.6, 105.6, 157.9], "iao_charge": 0.1, "iao_charge_in_the_clean_stack": 0.25}, {"atom": "Al158", "bonds_angstrom": {"As161": 2.401, "As166": 2.41, "As149": 2.414}, "bond_angles_degrees": [115.4, 117.9, 121.6], "iao_charge": 0.42, "iao_charge_in_the_clean_stack": 0.34}], "distances_across_the_defect_angstrom": {"As151–As146": 2.47, "As146–As136": 2.5, "As146–As129": 2.52, "As151–As136": 3.9, "As151–As129": 3.97, "As129–As136": 4.01}, "new_bonds_angstrom": {"As129–As146": 2.52, "As136–As146": 2.5, "Al142–In154": 3.01, "As146–As151": 2.47}, "broken_bonds_angstrom": {"Al142–As146": 4.03, "As146–In154": 3.61, "As146–Al158": 4.57}, "largest_move_of_a_host_atom_angstrom": {"within 5 Å": 2.55, "beyond": 0.23}, "localised_orbitals": [{"eV": 1.13, "spin": "both", "filling": 0.0, "share_on_the_near_atoms": 0.54, "largest_shares": {"As146": 0.13, "As129": 0.08, "As136": 0.06, "Al158": 0.06}}], "included_correction_for_periodic_images_eV": 0.05, "near_atoms_angstrom": {"As146": [-0.04, 0.08, 0.11], "As129": [1.37, -1.39, -1.37], "As136": [-1.57, 1.33, -1.42], "As151": [-1.56, -1.46, 1.31], "In154": [0.56, 2.84, 2.36], "Al126": [2.84, 0.06, -2.85], "Al160": [-2.84, 0.07, 2.87], "Al142": [2.69, 3.05, 0.24], "Al141": [2.84, -2.94, 0.03], "In153": [0.02, -2.94, 2.87], "In122": [-0.02, 2.94, -2.88], "Al144": [-2.92, 2.95, 0.01], "In121": [-0.11, -2.94, -2.94], "Al143": [-3.01, -2.95, -0.09], "Al128": [-3.02, -0.05, -2.95], "As134": [4.09, 1.53, -1.28], "As168": [-1.32, 1.58, 4.11], "Al158": [3.25, -0.3, 3.25], "As149": [4.31, -1.5, 1.44], "As152": [-1.52, 4.35, 1.47], "As130": [1.54, 4.47, -1.44], "As161": [1.57, -1.52, 4.45], "As162": [1.63, 4.38, 4.31], "As150": [4.3, 4.45, 1.48], "As166": [4.37, 1.5, 4.39]}}, "change of HSE06's formation energy in a cell of twice the area, eV": 0.12, "higher_forms_without_the_electronic_search": {"r²SCAN": [{"eV_higher": 0.17, "net_spin_moment_mu_B": 0, "new_bonds_angstrom": {"In121–Al141": 2.99, "As129–As136": 2.48, "As129–As146": 2.53, "As129–As151": 2.51}, "broken_bonds_angstrom": {"In121–As129": 3.63, "Al126–As129": 4.6, "As129–Al141": 4.05}}, {"eV_higher": 0.7, "net_spin_moment_mu_B": 0}]}}, {"charge": "0", "formation_energy_eV": {"HSE06": 4.14, "HISS": 4.58, "r²SCAN": 3.99}, "in_HSE06": {"net_spin_moment_mu_B": 1, "atoms": [{"atom": "As151", "bonds_angstrom": {"Al143": 2.479, "Al160": 2.485, "In153": 2.643}, "bond_angles_degrees": [110.8, 110.9, 116.9], "iao_charge": -0.15, "iao_charge_in_the_clean_stack": -0.29}, {"atom": "As146", "bonds_angstrom": {"Al142": 2.473, "Al158": 2.481, "In154": 2.652}, "bond_angles_degrees": [102.5, 102.7, 108.4], "iao_charge": -0.29, "iao_charge_in_the_clean_stack": -0.3}, {"atom": "As129", "bonds_angstrom": {"Al126": 2.483, "Al141": 2.484, "In121": 2.65}, "bond_angles_degrees": [103.1, 104.5, 110.2], "iao_charge": -0.25, "iao_charge_in_the_clean_stack": -0.29}, {"atom": "As136", "bonds_angstrom": {"Al144": 2.487, "Al128": 2.488, "In122": 2.635}, "bond_angles_degrees": [108.7, 110.3, 115.8], "iao_charge": -0.17, "iao_charge_in_the_clean_stack": -0.29}], "distances_across_the_defect_angstrom": {"As146–As129": 3.53, "As146–As136": 4.12, "As151–As136": 4.15, "As129–As136": 4.2, "As151–As146": 4.22, "As151–As129": 4.23}, "largest_move_of_a_host_atom_angstrom": {"within 5 Å": 0.36, "beyond": 0.11}, "hirshfeld_spins": {"As151": -0.61, "As136": 0.57, "As129": 0.35, "As146": 0.28}, "hyperfine_couplings_MHz": [{"atom": "As129", "isotope": "As-75", "isotropic": 409.8, "principal_values": [287.0, 297.2, 645.3]}, {"atom": "As146", "isotope": "As-75", "isotropic": 451.6, "principal_values": [357.7, 363.2, 634.0]}, {"atom": "As151", "isotope": "As-75", "isotropic": -142.2, "principal_values": [-560.9, 65.7, 68.6]}, {"atom": "As136", "isotope": "As-75", "isotropic": 151.5, "principal_values": [-43.9, -42.8, 541.3]}], "localised_orbitals": [{"eV": 0.3, "spin": "down", "filling": 0.0, "share_on_the_near_atoms": 0.68, "largest_shares": {"As146": 0.23, "As129": 0.2, "As136": 0.07, "In154": 0.04}}, {"eV": 0.46, "spin": "up", "filling": 0.0, "share_on_the_near_atoms": 0.71, "largest_shares": {"As151": 0.54}}, {"eV": 0.48, "spin": "down", "filling": 0.0, "share_on_the_near_atoms": 0.72, "largest_shares": {"As136": 0.45, "As129": 0.11}}], "included_correction_for_periodic_images_eV": 0.0, "near_atoms_angstrom": {"As146": [1.5, 1.25, 1.2], "As129": [1.53, -1.27, -1.27], "As136": [-1.65, 1.46, -1.45], "As151": [-1.69, -1.51, 1.46], "In154": [0.04, 2.81, 2.78], "In121": [0.03, -2.83, -2.79], "Al158": [2.91, 0.02, 2.81], "In122": [0.03, 2.92, -2.87], "In153": [0.04, -2.91, 2.88], "Al142": [2.92, 2.89, 0.0], "Al126": [2.93, 0.0, -2.88], "Al141": [2.93, -2.89, -0.02], "Al160": [-2.98, 0.04, 2.91], "Al128": [-2.97, -0.03, -2.94], "Al144": [-2.97, 2.97, 0.02], "Al143": [-2.99, -2.98, -0.05], "As134": [4.33, 1.48, -1.48]}}, "change of HSE06's formation energy in a cell of twice the area, eV": 0.01, "higher_forms_without_the_electronic_search": {"HSE06": [{"eV_higher": 0.01, "net_spin_moment_mu_B": 3}, {"eV_higher": 0.17, "net_spin_moment_mu_B": 1, "new_bonds_angstrom": {"As136–As146": 2.47, "Al142–In154": 3.02, "As146–As151": 2.46}, "broken_bonds_angstrom": {"Al142–As146": 4.01, "As146–In154": 3.18, "As146–Al158": 4.59}}], "r²SCAN": [{"eV_higher": 0.01, "net_spin_moment_mu_B": 3}, {"eV_higher": 0.36, "net_spin_moment_mu_B": 1, "new_bonds_angstrom": {"As129–As151": 2.48, "Al143–In153": 3.03, "As146–As151": 2.47}, "broken_bonds_angstrom": {"Al143–As151": 4.02, "As151–In153": 3.15, "As151–Al160": 4.57}}]}}, {"charge": "−1", "formation_energy_eV": {"HSE06": 4.11, "HISS": 4.77, "r²SCAN": 3.79}, "in_HSE06": {"net_spin_moment_mu_B": 2, "atoms": [{"atom": "As151", "bonds_angstrom": {"Al143": 2.451, "Al160": 2.467, "In153": 2.634}, "bond_angles_degrees": [100.9, 101.0, 106.7], "iao_charge": -0.34, "iao_charge_in_the_clean_stack": -0.29}, {"atom": "As146", "bonds_angstrom": {"Al142": 2.452, "Al158": 2.467, "In154": 2.634}, "bond_angles_degrees": [100.8, 101.0, 106.6], "iao_charge": -0.34, "iao_charge_in_the_clean_stack": -0.3}, {"atom": "As129", "bonds_angstrom": {"Al126": 2.478, "Al141": 2.488, "In121": 2.638}, "bond_angles_degrees": [105.9, 108.5, 113.7], "iao_charge": -0.18, "iao_charge_in_the_clean_stack": -0.29}, {"atom": "As136", "bonds_angstrom": {"Al128": 2.479, "Al144": 2.488, "In122": 2.637}, "bond_angles_degrees": [106.2, 108.7, 113.8], "iao_charge": -0.18, "iao_charge_in_the_clean_stack": -0.29}], "distances_across_the_defect_angstrom": {"As146–As129": 3.62, "As151–As136": 3.63, "As151–As146": 3.86, "As151–As129": 3.99, "As146–As136": 3.99, "As129–As136": 4.23}, "largest_move_of_a_host_atom_angstrom": {"within 5 Å": 0.41, "beyond": 0.11}, "hirshfeld_spins": {"As136": 0.51, "As129": 0.5, "As146": 0.13, "As151": 0.13}, "hyperfine_couplings_MHz": [{"atom": "As129", "isotope": "As-75", "isotropic": 180.9, "principal_values": [94.6, 96.7, 351.5]}, {"atom": "As136", "isotope": "As-75", "isotropic": 177.9, "principal_values": [90.7, 92.8, 350.3]}, {"atom": "As146", "isotope": "As-75", "isotropic": 147.5, "principal_values": [126.8, 128.7, 186.9]}, {"atom": "As151", "isotope": "As-75", "isotropic": 142.5, "principal_values": [122.6, 124.4, 180.6]}], "localised_orbitals": [{"eV": -0.25, "spin": "up", "filling": 1.0, "share_on_the_near_atoms": 0.37, "largest_shares": {"As151": 0.12, "As136": 0.09, "As167": 0.03, "As120": 0.03}}, {"eV": -0.23, "spin": "up", "filling": 1.0, "share_on_the_near_atoms": 0.35, "largest_shares": {"As146": 0.13, "As129": 0.08, "As162": 0.03, "As151": 0.03}}, {"eV": -0.19, "spin": "down", "filling": 1.0, "share_on_the_near_atoms": 0.49, "largest_shares": {"As151": 0.16, "As146": 0.15, "Al143": 0.03, "Al142": 0.03}}, {"eV": 0.57, "spin": "down", "filling": 0.0, "share_on_the_near_atoms": 0.7, "largest_shares": {"As129": 0.18, "As136": 0.17, "As146": 0.09, "As151": 0.08}}, {"eV": 0.72, "spin": "down", "filling": 0.0, "share_on_the_near_atoms": 0.72, "largest_shares": {"As136": 0.26, "As129": 0.24}}], "included_correction_for_periodic_images_eV": 0.03, "near_atoms_angstrom": {"As146": [1.48, 1.23, 1.16], "As151": [-1.48, -1.24, 1.17], "As129": [1.61, -1.36, -1.36], "As136": [-1.61, 1.37, -1.36], "In154": [0.07, 2.79, 2.76], "In153": [-0.08, -2.79, 2.76], "In121": [-0.01, -2.87, -2.79], "In122": [0.01, 2.88, -2.8], "Al158": [2.9, 0.05, 2.8], "Al160": [-2.9, -0.05, 2.8], "Al142": [2.92, 2.88, 0.05], "Al143": [-2.92, -2.88, 0.06], "Al126": [2.96, 0.03, -2.9], "Al128": [-2.97, -0.03, -2.9], "Al141": [2.96, -2.93, 0.03], "Al144": [-2.96, 2.93, 0.03], "As134": [4.33, 1.49, -1.46]}}, "change of HSE06's formation energy in a cell of twice the area, eV": 0.03, "higher_forms_without_the_electronic_search": {"r²SCAN": [{"eV_higher": 0.25, "net_spin_moment_mu_B": 0}, {"eV_higher": 0.98, "net_spin_moment_mu_B": 0, "new_bonds_angstrom": {"As129–As146": 2.54, "As136–As146": 2.52, "Al142–In154": 2.79, "As146–As151": 2.5, "In154–Al158": 2.78}, "broken_bonds_angstrom": {"Al142–As146": 4.04, "As146–In154": 3.21, "As146–Al158": 4.09, "As152–In154": 3.4, "In154–As168": 3.2}}]}}, {"charge": "−2", "formation_energy_eV": {"HSE06": 4.5, "HISS": 5.36, "r²SCAN": 4.02}, "in_HSE06": {"net_spin_moment_mu_B": 1, "atoms": [{"atom": "As151", "bonds_angstrom": {"Al143": 2.448, "Al160": 2.454, "In153": 2.593}, "bond_angles_degrees": [101.1, 101.4, 104.3], "iao_charge": -0.35, "iao_charge_in_the_clean_stack": -0.29}, {"atom": "As146", "bonds_angstrom": {"Al158": 2.455, "Al142": 2.46, "In154": 2.627}, "bond_angles_degrees": [100.0, 101.5, 107.1], "iao_charge": -0.33, "iao_charge_in_the_clean_stack": -0.3}, {"atom": "As129", "bonds_angstrom": {"Al126": 2.483, "Al141": 2.491, "In121": 2.638}, "bond_angles_degrees": [107.0, 108.9, 115.2], "iao_charge": -0.16, "iao_charge_in_the_clean_stack": -0.29}, {"atom": "As136", "bonds_angstrom": {"Al128": 2.437, "Al144": 2.453, "In122": 2.59}, "bond_angles_degrees": [99.8, 102.9, 105.5], "iao_charge": -0.35, "iao_charge_in_the_clean_stack": -0.29}], "distances_across_the_defect_angstrom": {"As151–As136": 3.54, "As146–As129": 3.62, "As151–As146": 3.81, "As146–As136": 3.82, "As151–As129": 3.98, "As129–As136": 4.06}, "largest_move_of_a_host_atom_angstrom": {"within 5 Å": 0.42, "beyond": 0.13}, "hirshfeld_spins": {"As129": 0.53, "As146": 0.09}, "hyperfine_couplings_MHz": [{"atom": "As129", "isotope": "As-75", "isotropic": 353.7, "principal_values": [169.2, 172.3, 719.7]}, {"atom": "As146", "isotope": "As-75", "isotropic": 254.8, "principal_values": [228.7, 230.8, 304.9]}, {"atom": "As113", "isotope": "As-75", "isotropic": 28.8, "principal_values": [13.1, 13.4, 59.9]}, {"atom": "As133", "isotope": "As-75", "isotropic": 22.7, "principal_values": [8.1, 8.9, 51.0]}], "localised_orbitals": [{"eV": -0.02, "spin": "up", "filling": 1.0, "share_on_the_near_atoms": 0.49, "largest_shares": {"As146": 0.22, "As129": 0.11, "As162": 0.04}}, {"eV": -0.02, "spin": "down", "filling": 1.0, "share_on_the_near_atoms": 0.55, "largest_shares": {"As146": 0.2, "As151": 0.14, "Al142": 0.03}}, {"eV": 0.21, "spin": "up", "filling": 1.0, "share_on_the_near_atoms": 0.64, "largest_shares": {"As136": 0.25, "As151": 0.18, "In153": 0.04, "As120": 0.04}}, {"eV": 0.24, "spin": "down", "filling": 1.0, "share_on_the_near_atoms": 0.65, "largest_shares": {"As136": 0.26, "As151": 0.17, "As120": 0.04, "In153": 0.04}}, {"eV": 0.93, "spin": "down", "filling": 0.0, "share_on_the_near_atoms": 0.71, "largest_shares": {"As129": 0.44, "As146": 0.07}}], "included_correction_for_periodic_images_eV": 0.13, "near_atoms_angstrom": {"As146": [1.49, 1.2, 1.17], "As151": [-1.41, -1.27, 1.21], "As136": [-1.46, 1.26, -1.26], "As129": [1.62, -1.38, -1.37], "In154": [0.07, 2.77, 2.73], "In121": [-0.04, -2.85, -2.79], "In122": [-0.11, 2.87, -2.77], "In153": [-0.1, -2.85, 2.8], "Al160": [-2.87, -0.09, 2.78], "Al158": [2.91, 0.04, 2.81], "Al143": [-2.89, -2.87, 0.08], "Al128": [-2.92, 0.11, -2.85], "Al144": [-2.9, 2.87, -0.1], "Al142": [2.9, 2.87, 0.05], "Al126": [2.95, 0.06, -2.9], "Al141": [2.96, -2.94, 0.04], "As134": [4.33, 1.49, -1.46]}}, "change of HSE06's formation energy in a cell of twice the area, eV": 0.02}, {"charge": "−3", "formation_energy_eV": {"HSE06": 5.16, "HISS": 6.24, "r²SCAN": 4.49}, "in_HSE06": {"net_spin_moment_mu_B": 0, "atoms": [{"atom": "As151", "bonds_angstrom": {"Al160": 2.446, "Al143": 2.456, "In153": 2.591}, "bond_angles_degrees": [100.5, 102.6, 105.3], "iao_charge": -0.34, "iao_charge_in_the_clean_stack": -0.29}, {"atom": "As146", "bonds_angstrom": {"Al158": 2.446, "Al142": 2.455, "In154": 2.591}, "bond_angles_degrees": [100.5, 102.6, 105.3], "iao_charge": -0.34, "iao_charge_in_the_clean_stack": -0.3}, {"atom": "As129", "bonds_angstrom": {"Al126": 2.44, "Al141": 2.444, "In121": 2.591}, "bond_angles_degrees": [100.4, 102.5, 106.5], "iao_charge": -0.34, "iao_charge_in_the_clean_stack": -0.29}, {"atom": "As136", "bonds_angstrom": {"Al128": 2.44, "Al144": 2.444, "In122": 2.591}, "bond_angles_degrees": [100.4, 102.5, 106.5], "iao_charge": -0.34, "iao_charge_in_the_clean_stack": -0.29}], "distances_across_the_defect_angstrom": {"As151–As136": 3.5, "As146–As129": 3.51, "As151–As146": 3.79, "As151–As129": 3.8, "As146–As136": 3.8, "As129–As136": 3.88}, "largest_move_of_a_host_atom_angstrom": {"within 5 Å": 0.38, "beyond": 0.1}, "localised_orbitals": [{"eV": 0.18, "spin": "both", "filling": 1.0, "share_on_the_near_atoms": 0.56, "largest_shares": {"As151": 0.16, "As146": 0.15, "As129": 0.04, "As136": 0.04}}, {"eV": 0.48, "spin": "both", "filling": 1.0, "share_on_the_near_atoms": 0.67, "largest_shares": {"As151": 0.12, "As146": 0.12, "As136": 0.12, "As129": 0.11}}, {"eV": 0.49, "spin": "both", "filling": 1.0, "share_on_the_near_atoms": 0.65, "largest_shares": {"As129": 0.18, "As136": 0.17, "As146": 0.06, "As151": 0.05}}], "included_correction_for_periodic_images_eV": 0.3, "near_atoms_angstrom": {"As151": [-1.43, -1.25, 1.21], "As146": [1.43, 1.25, 1.21], "As129": [1.48, -1.26, -1.24], "As136": [-1.48, 1.26, -1.24], "In122": [-0.1, 2.83, -2.76], "In121": [0.09, -2.83, -2.76], "In153": [-0.09, -2.83, 2.76], "In154": [0.09, 2.84, 2.76], "Al160": [-2.89, -0.07, 2.78], "Al158": [2.89, 0.07, 2.78], "Al142": [2.88, 2.86, 0.06], "Al143": [-2.88, -2.86, 0.06], "Al126": [2.9, -0.09, -2.84], "Al128": [-2.9, 0.09, -2.84], "Al141": [2.9, -2.88, -0.1], "Al144": [-2.9, 2.88, -0.1], "As134": [4.29, 1.46, -1.46]}}, "change of HSE06's formation energy in a cell of twice the area, eV": -0.01}], "charges_tried_and_not_held": {"r²SCAN": {"+3": "a hole lay in the stack's own filled states, wholly or in part", "+2": "a hole lay in the stack's own filled states, wholly or in part"}}, "agreement_of_the_functionals": {"formation_energies_of_one_sign": "5 of 5"}, "run_times": ["r²SCAN relaxation in our DFT code (192 atoms): 98 s on 16 vCPUs (AMD EPYC).", "search of the defect's forms with the learned potential PET-MAD, 2 runs (191 atoms): 184 to 195 s each on 16 vCPUs (AMD EPYC).", "r²SCAN single point with a search for lower states in our DFT code (192 atoms): 137 s on 32 vCPUs (AMD EPYC).", "r²SCAN rough single points on the proposed forms in our DFT code, 4 runs (191 atoms): 245 to 306 s each on 16 vCPUs (AMD EPYC 9755, Intel Xeon 6975P-C).", "r²SCAN relaxation in our DFT code, 62 runs (191 to 192 atoms): 13 to 43 s each on one H100.", "relaxations with a learned potential, and not DFT, 10 runs (191 atoms): 4 to 11 s each on one shared H100.", "r²SCAN single point with a search for lower states in our DFT code, 5 runs (191 atoms): 16 to 42 s each on one H100.", "HSE06 relaxation in our DFT code (192 atoms): 211 s on 32 vCPUs (AMD EPYC).", "HSE06 single point with a search for lower states in our DFT code (192 atoms): 59 s on one H200.", "HSE06 relaxation in our DFT code, 13 runs (191 to 384 atoms): 22 to 284 s each on one H100.", "HSE06 single point with a search for lower states in our DFT code, 12 runs (191 atoms): 63 to 234 s each on one H100.", "HISS single point with a search for lower states in our DFT code, 6 runs (191 to 192 atoms): 79 to 233 s each on one H100.", "TASK single point with a search for lower states in our DFT code, 5 runs (191 atoms): 17 to 46 s each on one H100.", "TASK single point with a search for lower states in our DFT code (192 atoms): 144 s on 32 vCPUs (AMD EPYC)."]}